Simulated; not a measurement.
{"formula": "Au2InGe", "space_group": "R-3m", "property": "optical response and colour of a metal", "method": {"name": "r²SCAN", "program": "dft", "known_error": "In our tests on 21 metals, its reflectance near 633 nm missed the measured one by 4 percentage points in the median, but by 19 to 28 in copper, TiN and AuAl₂, and in an earlier test by 38 in VN."}, "notes": ["The spectrum is that of independent particles, without local fields or spin–orbit coupling. The free electrons' damping isn't calculated, but taken as 0.1 eV. The transitions between bands are smeared by 0.1 eV, and their lifetimes, which would smooth peaks and dips, are left out.", "A reflectance is a flat surface's at normal incidence, and the colour is that of its mirror reflection in daylight. They and ε are means over polarisations. The film is free-standing and has that mean ε, and the sunlight is AM1.5G. The sphere is far smaller than the wavelength, and a value for a range is a mean over photon energy.", "r²SCAN puts the filled d bands of Au too high, so any transitions from them begin too low, in a true metal by some tenths of an eV.", "The lowest plasmon is taken as the first energy at which ε₁ rises through zero with an ε₂ under 2, or under 5 if that zero is sharp. The strongest peak of energy loss can lie far higher. Over 8 eV ε₁ often grazes zero, so the plasmon can be many eV wide, and another zero could have counted. Its energy hasn't been tested against measurement."], "values": {"unscreened_plasma_energy_of_free_electrons_eV": 9.07, "least_unscreened_plasma_energy_over_polarisations_eV": 8.37, "polarisation_of_plasmon_and_onset": "across c", "lowest_plasmon_eV": 10.73, "interband_onset_eV": null, "reflectance_percent": {"450 nm": 81, "550 nm": 82, "633 nm": 80, "650 nm": 81}, "permittivity_at_633_nm": {"ε1": -26, "ε2": 20}, "interband_ε2": {"0.5 eV": 45, "0.75 eV": 41, "1 eV": 41, "1.25 eV": 38, "1.5 eV": 24, "2 eV": 19, "3 eV": 6.1, "5 eV": 3.9}, "plasmonic_quality_−ε1/ε2_at_633_nm": 1.3, "colour_CIELAB": {"L*": 92, "a*": -1, "b*": 0, "C*": 1}, "sunlight_absorbed_by_an_opaque_piece_percent": 15, "daylight_through_a_10_nm_film_percent": 17, "width_of_hyperbolic_range_eV": 0.0, "absorption_of_a_small_sphere_in_water_um2_per_um3": {"400 to 700 nm": 7.8, "700 to 1350 nm": 1.6}, "mean_interband_ε2_from_800_to_2500_nm": 38}, "structure": {"cell": {"a": 4.007, "c": 18.08}, "sites": [["Au", "6c", 0, 0, 0.2414], ["In", "3a", 0, 0, 0], ["Ge", "3b", 0, 0, 0.5]], "relaxed_in": "r²SCAN", "starting_structure": "a calculated one from the Alexandria database"}, "ground_state": {"method": "r²SCAN", "program": "dft", "energy_above_hull_meV_per_atom": 111, "magnetic_order": "none"}, "notes_on_the_results": {"notes": ["The free electrons' plasma energy is 9.07 eV (9.4 across c and 8.4 along c). The plasmon is given for light polarised across c, where the crystal conducts best. With the transitions between bands, the lowest plasmon lies at 10.73 eV, where that polarisation's ε₁ rises through zero and ε₂, with the free electrons' part, is 1.2.", "Up to 8 eV, the mean ε₂ of the transitions between bands has a local peak of 4.1 at 5.3 eV. For light polarised across c, the ε₂ of the transitions between bands is already over 1 at 0.3 eV, the lowest energy that is looked at, so no onset is given. A clear window, in which it stays under 1 just above the plasmon, is looked for only where the plasmon lies under 5 eV.", "At 633 nm, depending on the polarisation, it reflects 81% across c and 79% along c, a contrast of 2 points.", "Between 0.5 and 5 eV, a small sphere of it in water absorbs with its most prominent peak at 4.32 eV, where its cross-section for each volume is 155 μm² per μm³ and ε is −3.7 + 2.9i for the polarisation that absorbs most. The sphere's plasmon needs ε₁ near −3.5 and a small ε₂.", "The remaining notes are on the crystal's structure and ground state.", "Another structure of this formula, one from Alexandria in space group Pmmn, lies 67 meV per atom below the crystal."]}, "run_times": {"this_property": ["r²SCAN single point with independent-particle optics (4 atoms, 864 k-points, 59 bands, k·p interpolation between the k-points): 34 s on 4 vCPUs (Intel Xeon)."]}}